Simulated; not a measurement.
{"material": "NiAl(110) on YOF(0001) (rhombohedral oxyfluoride structure)", "family": "metal films on oxides and halides", "design": {"metal": "NiAl(110)", "substrate": "YOF(0001)"}, "interface": "NiAl(110) on YOF(0001) (rhombohedral oxyfluoride structure)", "metal_structure": "caesium chloride", "model": "A clean film on a clean face, at 0 K. It is strained to a common cell with at least six of its atoms to a layer, and never to a smaller one or a multiple of that, even where the two lattices match, so it usually meets the face at many different sites. The work of adhesion is the work to part them, or twice the metal's surface energy if that is less. The contact angle follows from it by the Young–Dupré equation.", "method": "r²SCAN+rVV10 with PAW at 450 eV, in the DFT code. The learned potential PET-MAD searched for the face's reconstruction and the film's placing, and DFT relaxed the lowest that it found, with the ceramic's lower half held and the film's outer layers rigid. There is no dipole correction. Each material's crystal and surface energy, and an insulator's band edges, were calculated once beforehand, and aren't among this design's timed runs.", "check_against_measurements": {"summary": "The work of adhesion was compared with published wetting, mostly read at second hand (Harding 1970, Ogino 1973, Li 1992, Gladkikh 2015, and others). Nearly all is of liquid drops, whose works were divided by 0.78, the median ratio of the liquids' measured tensions to the calculated surface energies. On 46 pairs, changes were 0.73 J/m² off, against 0.84 for predicting none, but changes of substrate alone were no better than predicting none, and Fe, Co and Ni on silica came out about 1 J/m² too low. So the least change is supported only for a change of metal. A single contact angle, fitted to all pairs, does better, at 0.60. Pairs that reacted in the laboratory were left out, though some are allowed here, such as Ti on MgO. The angle was not scored, and the height and the barrier are unchecked. Three pairs that were found later, on Y₂O₃ and BaTiO₃, were missed by 0.4 to 0.6 J/m², and leave those figures nearly as they are. Only 16 of the listed crystals were compared, so the rest are unchecked, as are films of Sb, Bi and compounds.", "properties": {"work of adhesion": {"bar": "missed, with an error in a change of 0.73 J/m² where at most 0.45 was allowed, and 73% of signs right where 80% were needed", "least_change_taken_as_resolved": "0.8 J/m²"}}, "failed": {"a work of adhesion's change between two substrates": "an error in a change of 0.68 J/m², against a bar of 0.45 and 0.60 for predicting no change"}}, "known_limit": "The work to part is the strained film's, while the metal's surface energy is the unstrained one. The contact angle, the cap on the work of adhesion and any interface energy therefore mix the two, and may be biased where the strain changes the film's area by over 5%, as it does in this cell. The size of that bias wasn't calculated.", "warnings": ["The film is perfectly ordered, and none of its elements is let gather at a face. Its contact angle is only formal."], "work_of_adhesion_J_per_m2": 0.42, "work_to_part_J_per_m2": 0.42, "work_to_part_before_sides_relax_J_per_m2": 0.76, "work_to_part_by_PET_MAD_J_per_m2": 0.29, "contact_angle_degrees": 142, "metal_surface_energy_J_per_m2": 2.0, "ceramic_surface_energy_mean_of_both_faces_J_per_m2": 0.68, "first_layer_above_highest_ceramic_atom_angstrom": 2.07, "first_layer_to_nearest_ceramic_atom": {"Al–F": {"least_angstrom": 1.91, "mean_angstrom": 2.62}, "Al–Y": {"least_angstrom": 3.55, "mean_angstrom": 3.71}, "Al–O": {"least_angstrom": 4.0, "mean_angstrom": 4.21}, "Ni–F": {"least_angstrom": 2.87, "mean_angstrom": 3.04}, "Ni–Y": {"least_angstrom": 3.58, "mean_angstrom": 3.84}, "Ni–O": {"least_angstrom": 4.11, "mean_angstrom": 4.39}}, "in_the_top_angstrom_of_a_cell_of_the_bare_face": "1 F", "area_angstrom2": 99.3, "film_principal_strains": [0.0656, 0.0091], "angle_as_laid_between_film_shortest_in_plane_bond_and_face_shortest_repeat_degrees": 8.9, "k_mesh": [3, 3, 1], "electron_barrier_with_HSE06_edges_eV": 2.54, "ceramic_HSE06_gap_on_its_mesh_eV": 6.66, "barrier_range_over_the_middle_atoms_eV": 0.23, "barrier_definition": "The bulk's HSE06 conduction edge, lined up on the electrostatic potential at the slab's middle atoms, less the slab's r²SCAN+rVV10 Fermi level. The range is the span of those atoms' line-ups. That span is between single sites of a thin, relaxed slab, and isn't the mean's error. In 173 test designs the innermost atoms alone moved the mean by at most about 0.25 eV.", "bulk_HSE06_and_r2SCAN_edges_seconds_on_16_CPUs": 13, "crystals": ["YOF is indexed in R-3m, with a = 3.786 Å, c = 18.834 Å, as DFT relaxed it. It started from the Crystallography Open Database's entry 2106385, which PET-MAD relaxed first.", "NiAl is indexed in Pm-3m, with a = 2.857 Å, as DFT relaxed it. It started from the Crystallography Open Database's entry 9008802, which PET-MAD relaxed first."], "structure_relaxed_by_PET_MAD": {"cell_angstrom": [[7.572, 6.558, 0.0], [-7.572, 6.558, 0.0], [0.0, 0.0, 30.609]], "elements": ["F", "F", "F", "F", "F", "F", "F", "F", "Y", "Y", "Y", "Y", "Y", "Y", "Y", "Y", "O", "O", "O", "O", "O", "O", "O", "O", "O", "O", "O", "O", "O", "O", "O", "O", "Y", "Y", "Y", "Y", "Y", "Y", "Y", "Y", "F", "F", "F", "F", "F", "F", "F", "F", "F", "F", "F", "F", "F", "F", "F", "F", "Y", "Y", "Y", "Y", "Y", "Y", "Y", "Y", "O", "O", "O", "O", "O", "O", "O", "O", "O", "O", "O", "O", "O", "O", "O", "O", "Y", "Y", "Y", "Y", "Y", "Y", "Y", "Y", "F", "F", "F", "F", "F", "F", "F", "F", "Al", "Al", "Al", "Al", "Al", "Al", "Al", "Al", "Ni", "Ni", "Ni", "Ni", "Ni", "Ni", "Ni", "Ni", "Al", "Al", "Al", "Al", "Al", "Al", "Al", "Al", "Ni", "Ni", "Ni", "Ni", "Ni", "Ni", "Ni", "Ni", "Al", "Al", "Al", "Al", "Al", "Al", "Al", "Al", "Ni", "Ni", "Ni", "Ni", "Ni", "Ni", "Ni", "Ni", "Al", "Al", "Al", "Al", "Al", "Al", "Al", "Al", "Ni", "Ni", "Ni", "Ni", "Ni", "Ni", "Ni", "Ni"], "positions_angstrom": [[-3.787, 6.556, 5.5], [-1.894, 9.835, 5.5], [-1.894, 3.278, 5.5], [-0.001, 6.556, 5.5], [1.892, 9.835, 5.5], [-0.001, 13.114, 5.5], [1.892, 3.278, 5.5], [3.785, 6.556, 5.5], [-1.894, 7.649, 6.562], [-0.0, 10.928, 6.562], [-0.0, 4.37, 6.562], [1.892, 7.649, 6.562], [-3.786, 4.37, 6.562], [-5.68, 7.649, 6.562], [3.786, 4.37, 6.562], [5.678, 7.649, 6.562], [-0.001, 8.742, 7.126], [-5.68, 5.464, 7.126], [1.892, 5.464, 7.126], [3.785, 8.742, 7.126], [-1.894, 5.464, 7.126], [-3.787, 8.742, 7.126], [5.678, 5.464, 7.126], [-0.001, 2.185, 7.126], [-1.893, 7.65, 8.813], [-0.0, 10.928, 8.813], [-0.0, 4.371, 8.813], [1.893, 7.65, 8.813], [-3.786, 4.371, 8.813], [-5.679, 7.65, 8.813], [3.786, 4.371, 8.813], [5.679, 7.65, 8.813], [-0.0, 8.743, 9.375], [-5.679, 5.464, 9.375], [1.893, 5.464, 9.375], [3.786, 8.743, 9.375], [-1.893, 5.464, 9.375], [-3.786, 8.743, 9.375], [5.679, 5.464, 9.375], [-0.0, 2.185, 9.375], [-3.786, 6.558, 10.426], [-1.893, 9.836, 10.426], [-1.893, 3.279, 10.426], [-0.0, 6.558, 10.426], [1.893, 9.836, 10.426], [0.0, 0.0, 10.426], [1.893, 3.279, 10.426], [3.786, 6.558, 10.426], [-0.001, 8.763, 11.835], [-5.67, 5.466, 11.839], [1.877, 5.472, 11.845], [3.796, 8.727, 11.853], [-1.886, 5.455, 11.837], [-3.796, 8.749, 11.829], [5.675, 5.469, 11.86], [0.009, 2.175, 11.841], [-3.771, 6.554, 12.827], [-1.91, 9.852, 12.82], [-1.884, 3.272, 12.859], [-0.015, 6.553, 12.834], [1.903, 9.842, 12.848], [0.038, 13.118, 12.864], [1.867, 3.265, 12.858], [3.773, 6.556, 12.84], [-1.898, 7.672, 13.398], [0.021, 10.94, 13.448], [-0.014, 4.356, 13.456], [1.865, 7.671, 13.434], [-3.771, 4.357, 13.425], [-5.649, 7.642, 13.452], [3.73, 4.361, 13.44], [5.722, 7.642, 13.452], [-3.745, 6.518, 15.121], [-1.909, 9.88, 15.078], [-1.911, 3.287, 15.228], [-0.044, 6.529, 15.115], [1.948, 9.87, 15.214], [0.091, 13.118, 15.239], [1.799, 3.221, 15.214], [3.774, 6.579, 15.086], [-1.891, 7.726, 15.635], [-0.052, 10.889, 15.672], [0.004, 4.402, 15.726], [1.85, 7.627, 15.655], [-3.763, 4.381, 15.675], [-5.582, 7.63, 15.714], [3.75, 4.392, 15.68], [5.672, 7.575, 15.663], [-0.039, 8.737, 16.622], [-5.267, 5.547, 17.084], [1.903, 5.498, 16.639], [3.785, 8.391, 17.039], [-1.854, 5.762, 17.037], [-3.752, 8.747, 16.654], [5.66, 5.46, 16.67], [-0.454, 2.178, 17.137], [-3.783, 14.556, 18.925], [2.777, 12.006, 18.964], [-0.02, 11.219, 19.233], [-0.867, 15.413, 18.974], [-1.892, 19.334, 18.93], [1.929, 16.147, 19.178], [-6.621, 13.673, 19.2], [-2.834, 10.399, 19.183], [-4.693, 12.048, 19.208], [-5.731, 16.12, 19.284], [-0.974, 8.741, 19.204], [-1.92, 12.857, 19.224], [-2.883, 16.966, 19.29], [0.988, 13.714, 19.317], [0.072, 17.806, 19.305], [3.815, 14.493, 19.212], [-3.308, 12.457, 21.109], [-4.274, 16.542, 21.127], [-7.125, 15.709, 21.134], [-0.488, 13.272, 21.113], [-1.415, 17.371, 21.116], [2.405, 14.106, 21.127], [1.465, 18.206, 21.142], [5.213, 14.9, 21.104], [-5.158, 14.113, 21.117], [1.461, 11.66, 21.13], [-1.429, 10.81, 21.178], [-2.358, 14.92, 21.046], [-3.305, 19.009, 21.071], [0.454, 15.72, 21.132], [-0.508, 19.796, 21.117], [3.328, 16.544, 21.175], [-3.779, 14.5, 23.088], [2.847, 12.041, 23.088], [0.007, 11.221, 23.088], [-0.939, 15.32, 23.088], [-1.886, 19.418, 23.088], [1.9, 16.139, 23.088], [-6.618, 13.68, 23.088], [-2.832, 10.402, 23.088], [-4.725, 12.041, 23.088], [-5.672, 16.139, 23.088], [-0.939, 8.762, 23.088], [-1.886, 12.86, 23.088], [-2.832, 16.959, 23.088], [0.954, 13.68, 23.088], [0.007, 17.779, 23.088], [3.793, 14.5, 23.088], [-3.306, 12.451, 25.109], [-4.252, 16.549, 25.109], [-7.092, 15.73, 25.109], [-0.466, 13.27, 25.109], [-1.413, 17.369, 25.109], [2.373, 14.09, 25.109], [1.427, 18.188, 25.109], [5.213, 14.91, 25.109], [-5.199, 14.09, 25.109], [1.427, 11.631, 25.109], [-1.413, 10.811, 25.109], [-2.359, 14.91, 25.109], [-3.306, 19.008, 25.109], [0.48, 15.73, 25.109], [-0.466, 19.828, 25.109], [3.32, 16.549, 25.109]]}, "structure_relaxed_by_DFT": {"cell_angstrom": [[7.572, 6.558, 0.0], [-7.572, 6.558, 0.0], [0.0, 0.0, 30.609]], "elements": ["F", "F", "F", "F", "F", "F", "F", "F", "Y", "Y", "Y", "Y", "Y", "Y", "Y", "Y", "O", "O", "O", "O", "O", "O", "O", "O", "O", "O", "O", "O", "O", "O", "O", "O", "Y", "Y", "Y", "Y", "Y", "Y", "Y", "Y", "F", "F", "F", "F", "F", "F", "F", "F", "F", "F", "F", "F", "F", "F", "F", "F", "Y", "Y", "Y", "Y", "Y", "Y", "Y", "Y", "O", "O", "O", "O", "O", "O", "O", "O", "O", "O", "O", "O", "O", "O", "O", "O", "Y", "Y", "Y", "Y", "Y", "Y", "Y", "Y", "F", "F", "F", "F", "F", "F", "F", "F", "Al", "Al", "Al", "Al", "Al", "Al", "Al", "Al", "Ni", "Ni", "Ni", "Ni", "Ni", "Ni", "Ni", "Ni", "Al", "Al", "Al", "Al", "Al", "Al", "Al", "Al", "Ni", "Ni", "Ni", "Ni", "Ni", "Ni", "Ni", "Ni", "Al", "Al", "Al", "Al", "Al", "Al", "Al", "Al", "Ni", "Ni", "Ni", "Ni", "Ni", "Ni", "Ni", "Ni", "Al", "Al", "Al", "Al", "Al", "Al", "Al", "Al", "Ni", "Ni", "Ni", "Ni", "Ni", "Ni", "Ni", "Ni"], "positions_angstrom": [[-3.787, 6.556, 5.5], [-1.894, 9.835, 5.5], [-1.894, 3.278, 5.5], [-0.001, 6.556, 5.5], [1.892, 9.835, 5.5], [-0.001, 13.114, 5.5], [1.892, 3.278, 5.5], [3.785, 6.556, 5.5], [-1.894, 7.649, 6.562], [-0.0, 10.928, 6.562], [-0.0, 4.37, 6.562], [1.892, 7.649, 6.562], [-3.786, 4.37, 6.562], [-5.68, 7.649, 6.562], [3.786, 4.37, 6.562], [5.678, 7.649, 6.562], [-0.001, 8.742, 7.126], [-5.68, 5.464, 7.126], [1.892, 5.464, 7.126], [3.785, 8.742, 7.126], [-1.894, 5.464, 7.126], [-3.787, 8.742, 7.126], [5.678, 5.464, 7.126], [-0.001, 2.185, 7.126], [-1.893, 7.65, 8.813], [-0.0, 10.928, 8.813], [-0.0, 4.371, 8.813], [1.893, 7.65, 8.813], [-3.786, 4.371, 8.813], [-5.679, 7.65, 8.813], [3.786, 4.371, 8.813], [5.679, 7.65, 8.813], [-0.0, 8.743, 9.375], [-5.679, 5.464, 9.375], [1.893, 5.464, 9.375], [3.786, 8.743, 9.375], [-1.893, 5.464, 9.375], [-3.786, 8.743, 9.375], [5.679, 5.464, 9.375], [-0.0, 2.185, 9.375], [-3.786, 6.558, 10.426], [-1.893, 9.836, 10.426], [-1.893, 3.279, 10.426], [0.0, 6.558, 10.426], [1.893, 9.836, 10.426], [0.0, 0.0, 10.426], [1.893, 3.279, 10.426], [3.786, 6.558, 10.426], [-0.002, 8.765, 11.785], [-5.674, 5.463, 11.791], [1.876, 5.472, 11.798], [3.792, 8.725, 11.806], [-1.888, 5.455, 11.786], [-3.798, 8.752, 11.781], [5.671, 5.465, 11.811], [0.007, 2.173, 11.796], [-3.772, 6.55, 12.808], [-1.908, 9.853, 12.803], [-1.886, 3.269, 12.852], [-0.021, 6.548, 12.822], [1.906, 9.848, 12.844], [0.04, 13.116, 12.859], [1.854, 3.262, 12.853], [3.77, 6.56, 12.821], [-1.9, 7.672, 13.355], [0.024, 10.938, 13.415], [-0.022, 4.358, 13.416], [1.853, 7.676, 13.4], [-3.766, 4.357, 13.384], [-5.647, 7.641, 13.408], [3.721, 4.36, 13.406], [5.724, 7.636, 13.415], [-3.751, 6.51, 15.048], [-1.905, 9.879, 15.013], [-1.918, 3.282, 15.164], [-0.061, 6.518, 15.063], [1.971, 9.886, 15.167], [0.101, 13.12, 15.182], [1.762, 3.208, 15.16], [3.769, 6.597, 15.015], [-1.895, 7.724, 15.605], [-0.055, 10.888, 15.657], [-0.009, 4.402, 15.72], [1.847, 7.629, 15.63], [-3.748, 4.391, 15.667], [-5.579, 7.624, 15.69], [3.744, 4.395, 15.642], [5.673, 7.57, 15.645], [-0.024, 8.735, 16.467], [-5.21, 5.581, 17.047], [1.901, 5.497, 16.488], [3.798, 8.334, 16.989], [-1.921, 5.767, 16.949], [-3.757, 8.761, 16.484], [5.64, 5.449, 16.494], [-0.49, 2.195, 17.088], [-3.786, 14.561, 18.911], [2.773, 12.005, 18.966], [-0.028, 11.221, 19.194], [-0.869, 15.389, 18.958], [-1.893, 19.318, 18.918], [1.928, 16.146, 19.153], [-6.64, 13.664, 19.173], [-2.836, 10.398, 19.162], [-4.691, 12.054, 19.224], [-5.736, 16.118, 19.258], [-1.001, 8.715, 19.225], [-1.918, 12.875, 19.24], [-2.874, 16.956, 19.27], [0.976, 13.706, 19.309], [0.06, 17.794, 19.286], [3.819, 14.482, 19.234], [-3.31, 12.46, 21.101], [-4.28, 16.538, 21.096], [-7.124, 15.708, 21.11], [-0.487, 13.275, 21.101], [-1.418, 17.367, 21.09], [2.392, 14.096, 21.112], [1.453, 18.206, 21.122], [5.204, 14.893, 21.105], [-5.16, 14.111, 21.091], [1.451, 11.65, 21.117], [-1.432, 10.808, 21.158], [-2.366, 14.926, 21.044], [-3.317, 18.994, 21.06], [0.456, 15.726, 21.116], [-0.517, 19.791, 21.107], [3.32, 16.541, 21.154], [-3.786, 14.498, 23.06], [2.84, 12.039, 23.06], [0.0, 11.219, 23.06], [-0.946, 15.318, 23.06], [-1.892, 19.416, 23.06], [1.894, 16.138, 23.06], [-6.625, 13.678, 23.06], [-2.839, 10.4, 23.06], [-4.732, 12.039, 23.06], [-5.678, 16.138, 23.06], [-0.946, 8.76, 23.06], [-1.892, 12.859, 23.06], [-2.839, 16.957, 23.06], [0.947, 13.678, 23.06], [0.0, 17.777, 23.06], [3.786, 14.498, 23.06], [-3.312, 12.449, 25.08], [-4.259, 16.547, 25.08], [-7.098, 15.728, 25.08], [-0.473, 13.269, 25.08], [-1.419, 17.367, 25.08], [2.367, 14.088, 25.08], [1.42, 18.187, 25.08], [5.206, 14.908, 25.08], [-5.205, 14.088, 25.08], [1.42, 11.629, 25.08], [-1.419, 10.81, 25.08], [-2.366, 14.908, 25.08], [-3.312, 19.006, 25.08], [0.474, 15.728, 25.08], [-0.473, 19.826, 25.08], [3.313, 16.547, 25.08]]}, "notes_on_the_results": {"warnings": ["The ceramic's highest atom, from which the height is taken, is one F that stands 0.38 Å higher than the top of the bare face. It needn't have risen alone."]}, "run_times": ["search of a film's placings with PET-MAD (160 atoms): 163 s on 16 vCPUs (AMD EPYC).", "r²SCAN+rVV10 relaxation of a slab, 5 runs (64 to 160 atoms): 73 to 482 s each on 16 vCPUs (AMD EPYC, Intel Xeon).", "r²SCAN+rVV10 levels of a slab (160 atoms): 118 s on 16 vCPUs (AMD EPYC)."]}